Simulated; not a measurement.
{"formula": "Sc4Mg5Zr", "space_group": "P4/mmm", "property": "plasma frequency and Fermi velocity", "method": {"name": "r²SCAN", "program": "The DFT code and BoltzTraP2 26.3.1", "known_error": "In our tests on 28 metals, its plasma frequencies missed the measured ones by 13% in the median and were mostly too high, most of all in the magnets Fe and FeSn, at 1.7 and 2.6 times the measured."}, "notes": ["BoltzTraP2 interpolated the bands from 1444 irreducible k-points. The sums over the Fermi surface are at 300 K, without spin–orbit coupling. The plasma frequency is Drude's, unscreened. All electrons are taken to have one mean free path λ, which isn't calculated. Correlations that make electrons heavier are left out.", "These are the figures of the magnetic order that is given, and can change much with that order."], "caution": "The crystal's structure or ground state is in some doubt; see the notes after the results.", "structure": {"cell": {"a": 3.556, "c": 18.16}, "sites": [["Sc", "2g", 0, 0, 0.1008], ["Sc", "2g", 0, 0, 0.3049], ["Mg", "1c", 0.5, 0.5, 0], ["Mg", "2h", 0.5, 0.5, 0.2028], ["Mg", "2h", 0.5, 0.5, 0.4028], ["Zr", "1b", 0, 0, 0.5]], "relaxed_in": "r²SCAN", "starting_structure": "a calculated one from the Alexandria database"}, "values": {"plasma_frequency_eV": 2.89, "rms_fermi_velocity_1e5_m_per_s": 2.74, "resistivity_times_mean_free_path_1e-16_ohm_m2": 18.6, "lowest_plasma_frequency_eV": 2.19, "highest_plasma_frequency_eV": 3.18, "resistivity_times_mean_free_path_along_best_axis_1e-16_ohm_m2": 15.8, "resistivity_times_mean_free_path_along_worst_axis_1e-16_ohm_m2": 28.6}, "ground_state": {"method": "r²SCAN", "program": "dft", "energy_above_hull_meV_per_atom": 33, "magnetic_order": "antiferromagnetic", "kind_of_order_is_decided_in_this_method": false}, "notes_on_the_results": {"notes": ["The plasma frequency is 3.18 eV in the ab plane and 2.19 along c, with a root mean square of 2.89. On their own k-mesh, these sums have 0.98 states per eV and atom at the Fermi level.", "The resistivity times λ is 15.8 × 10⁻¹⁶ Ω m² in the ab plane and 28.6 along c, with a harmonic mean of 18.6.", "The remaining notes are on the crystal's structure and ground state.", "The magnetic order is undecided, since the lowest states are too close to rank with confidence. DFT often gives a metal weak moments that the real one lacks, so this one's may not be real."]}, "run_times": {"this_property": ["r²SCAN single point with band energies, 10 runs (10 atoms, 392 k-points, spin-polarised): from 16 s (bands at 45 k-points) to 81 s (bands at 722 k-points) on 16 vCPUs (AMD EPYC), summing to 8.6 min.", "BoltzTraP2, band interpolation and Boltzmann transport, 5 runs (10 atoms): from 4 s (18 bands, 45 irreducible k-points) to 18 s (20 bands, 1,444 irreducible k-points) on 4 vCPUs (Intel Xeon), summing to 39 s.", "Together these used 2.3 vCPU-hours."]}}